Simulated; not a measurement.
{"formula": "Cs3MnF7", "space_group": "P4/mbm", "property": "dielectric response", "method": {"name": "r²SCAN+U (U = 1.7 eV on Mn) finite displacements for the vibrations and the Born charges, by forces and Berry phases, and HSE06 perturbation theory for the electronic permittivity, at 0 K, in its magnetic order", "program": "dft", "known_error": "In our tests of this method on magnetic insulators in which HSE06 gave a value, most of them with a U, the electronic permittivity was typically 5% from the measured one (12 crystals, whose mean errors reached 10%), and the static one typically 7% (15, many measured at room temperature, whose mean errors reached 21%)."}, "notes": ["Perturbation theory here doesn't take r²SCAN with spin, so the electronic permittivity is HSE06's, on the same structure.", "The indices and the reflectance, at normal incidence, hold well below the gap and above the vibrations, and the polarisability is by Clausius and Mossotti's relation. A single permittivity is a mean over directions, and the single index and the reflectance follow from the mean electronic permittivity. The principal indices are listed lowest first, and the birefringence is their spread.", "Tensors have x along a and y in the plane of a and b, and a Born tensor is that of the atom at its site's listed position, with a row for each direction of the field. An element's sites are numbered in the structure's order.", "The listed frequencies are harmonic, at Γ and transverse, with each degenerate set given once. Stability away from Γ wasn't calculated.", "The remaining notes are on the crystal's structure and ground state.", "In our tests on five chlorides and bromides, the gap in r²SCAN with a U was up to 1.5 eV too narrow. We have tested no fluoride, whose gap may be several eV too narrow.", "r²SCAN+U can choose the wrong magnetic order, or give one to a crystal that really has none."], "caution": "The crystal's structure or ground state is in some doubt; see the notes after the results.", "structure": {"cell": {"a": 8.337, "c": 6.24}, "sites": [["Cs", "2a", 0, 0, 0], ["Cs", "4h", 0.1914, 0.6914, 0.5], ["Mn", "2d", 0, 0.5, 0], ["F", "2b", 0, 0, 0.5], ["F", "4g", 0.1537, 0.6537, 0], ["F", "8k", 0.3919, 0.8919, 0.2072]], "relaxed_in": "r²SCAN+U (U = 1.7 eV on Mn)", "starting_structure": "a measured one from the Crystallography Open Database"}, "values": {"static_permittivity": 7.92, "electronic_permittivity": 2.34, "ionic_permittivity": 5.58, "refractive_index": 1.53, "principal_refractive_indices": [1.524, 1.524, 1.541], "birefringence": 0.016, "reflectance_below_the_gap": 0.044, "electronic_polarisability_Å3_per_formula_unit": 16.0, "static_permittivity_tensor": [[7.53, 0, 0], [0, 7.53, 0], [0, 0, 8.68]], "electronic_permittivity_tensor": [[2.32, 0, 0], [0, 2.32, 0], [0, 0, 2.37]], "born_charges_e": [{"site": "Cs1", "mean": 1.34, "tensor": [[1.35, 0.03, 0], [-0.03, 1.35, 0], [0, 0, 1.31]]}, {"site": "Cs2", "mean": 1.38, "tensor": [[1.34, 0.02, 0], [0.02, 1.34, 0], [0, 0, 1.45]]}, {"site": "Mn", "mean": 3.51, "tensor": [[3.42, 0.08, 0], [0.08, 3.42, 0], [0, 0, 3.69]]}, {"site": "F1", "mean": -1.3, "tensor": [[-1.32, 0.03, 0], [-0.03, -1.32, 0], [0, 0, -1.27]]}, {"site": "F2", "mean": -1.03, "tensor": [[-1.19, -0.52, 0], [-0.52, -1.19, 0], [0, 0, -0.71]]}, {"site": "F3", "mean": -1.06, "tensor": [[-0.94, -0.28, 0.43], [-0.28, -0.94, 0.43], [0.45, 0.45, -1.31]]}], "infrared_active_frequencies_cm-1": [42, 50, 53, 61, 83, 86, 93, 107, 126, 166, 217, 230, 321, 327, 333, 604, 607, 639], "permittivity_that_each_adds": [0.64, 0.31, 0.57, 0.23, 0.2, 0.62, 0.83, 0.77, 0.96, 0.05, 0.0, 0.0, 0.0, 0.03, 0.01, 0.23, 0.13, 0.0], "other_optical_frequencies_cm-1": [44, 47, 58, 67, 67, 69, 78, 79, 84, 88, 89, 89, 96, 213, 214, 225, 289, 290, 290, 291, 298, 333, 501, 503, 511, 593, 593, 609], "highest_polar_longitudinal_frequency_cm-1": 659}, "ground_state": {"method": "r²SCAN+U", "program": "dft", "energy_above_hull_meV_per_atom": 0, "magnetic_order": "ferromagnetic", "kind_of_order_is_decided_in_this_method": false}, "notes_on_the_results": {"notes": ["Of the 5.58 that the ions add to the mean permittivity, 0.96 comes from the vibration at 126 cm⁻¹ (kinetic energy 95% F), 0.83 from that at 93 cm⁻¹ (45% F, 35% Cs and 20% Mn) and 0.77 from that at 107 cm⁻¹ (46% Cs, 40% F and 14% Mn). The lowest vibration that adds 0.1 or more is at 42 cm⁻¹ (82% Cs and 12% F), and adds 0.64. The polar vibrations' mean frequency, weighted by what each adds and taken over inverse squares, is 71 cm⁻¹.", "The lowest optical vibration's kinetic energy is 82% Cs and 12% F, and the highest one's 54% F and 46% Mn.", "The structure's symmetry forbids piezoelectricity.", "For comparison, the crystal was relaxed again and calculated wholly in PBEsol, with a U of 3.9 eV on Mn. Its volume there is 1.2% smaller. Its gap on the k-mesh is then 2.04 eV. That gives a mean electronic permittivity of 2.54 and a static one of 10.5, with the lowest vibration at 37 cm⁻¹. That relaxation, and any run in PBEsol with phonons or Berry phases, count in this record's times, but not in its values.", "The remaining notes are on the crystal's structure and ground state.", "The magnetic order is undecided, since the lowest states are too close to rank with confidence."]}, "run_times": {"this_property": ["r²SCAN+U finite-difference Γ-point phonons with their ground state (22 atoms, 54 k-points, spin-polarised): 3.5 min on 16 vCPUs (AMD EPYC).", "r²SCAN+U single point with Berry-phase polarisation, 17 runs (22 atoms, 80 k-points, spin-polarised): 11 to 38 s each on 16 vCPUs, summing to 6.9 min.", "HSE06 single point (22 atoms, 3×3×3 k-mesh, spin-polarised): 34 s on 16 vCPUs (AMD EPYC).", "HSE06 DFPT permittivity and Born charges with their ground state (22 atoms, 3×3×3 k-mesh, further k-points of its own for the field's response, spin-polarised): 5.6 min on 32 vCPUs (Intel Xeon).", "PBEsol+U single point, 2 runs (22 atoms, spin-polarised): 17 s (24 k-points) and 29 s (96 k-points) on 4 vCPUs (AMD EPYC).", "PBEsol+U relaxation (22 atoms, 24 k-points, spin-polarised, 5 steps): 13 s on 16 vCPUs (AMD EPYC).", "PBEsol+U single point with band energies, 2 runs (22 atoms, 96 k-points, spin-polarised): 17 s (bands at 59 k-points) and 17 s (bands at 28 k-points) on 16 vCPUs (AMD EPYC).", "PBEsol+U DFPT Γ-point phonons, permittivity and Born charges with their ground state (22 atoms, 54 k-points, further k-points of its own for the field's response, spin-polarised): 2.1 min on 16 vCPUs (AMD EPYC).", "Together these used 6.7 vCPU-hours."]}}